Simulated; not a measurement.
{"formula": "CeCu2Al5", "space_group": "Immm", "property": "Bader charges", "method": {"name": "r²SCAN, with Bader's analysis of the density", "program": "our DFT code", "known_error": "In our tests on over 100 crystals, our DFT code's and VASP's mean charges of an element differed by 0.01 e in the median, and by about 0.3 e at most, in perchlorates, where our DFT code's match a calculation with all the electrons."}, "notes": ["A Bader charge is not an oxidation state: in a salt it's usually smaller, and in an alloy it also counts how the atoms share the space.", "Our own script averages the atoms' charges, and gives any maximum of the density on a bond between two like atoms of a non-metal or metalloid to those atoms.", "Electrons between the atoms, as in an electride, count as an atom's unless the density has a maximum there.", "The remaining notes are on the crystal's structure and ground state.", "r²SCAN leaves the 4f electron of trivalent Ce at the Fermi level, which can make an insulator a metal. A partly filled 4f shell has several states in r²SCAN, and a calculation can end in one that is up to 0.1 eV per atom above the lowest.", "r²SCAN can give a metal moments that are too large, or that the real one lacks, and can choose the wrong order."], "caution": "The crystal's structure or ground state is in some doubt; see the notes after the results.", "structure": {"cell": {"a": 4.012, "b": 7.096, "c": 9.683}, "sites": [["Ce", "2a", 0, 0, 0], ["Cu", "4j", 0.5, 0, 0.2557], ["Al", "2d", 0.5, 0, 0.5], ["Al", "8l", 0, 0.1886, 0.3482]], "relaxed_in": "r²SCAN", "starting_structure": "a calculated one from the Alexandria database"}, "values": {"mean_charges_e": {"Ce": 1.38, "Cu": -2.86, "Al": 0.87}, "mean_basin_volumes_Å3": {"Ce": 22.0, "Cu": 26.2, "Al": 12.7}}, "ground_state": {"method": "r²SCAN", "program": "our DFT code", "energy_above_hull_meV_per_atom": 0, "magnetic_order": "ferromagnetic", "kind_of_order_is_decided_in_this_method": false}, "notes_on_the_results": {"notes": ["The remaining notes are on the crystal's structure and ground state.", "The magnetic order is undecided, since the lowest states are too close to rank with confidence.", "The magnetic order is in doubt, since the runs that ranked the orders may have filled the orbitals differently."]}, "run_times": {"this_property": ["Our DFT code, r²SCAN single point with Bader charges (8 atoms, 640 k-points, spin-polarised): 48 s on 16 vCPUs (Intel Xeon)."]}}